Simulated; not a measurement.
{"formula": "FeSi", "space_group": "P2_13", "property": "relaxed structure and ground state", "method": {"name": "PBEsol", "program": "VASP 6.6.1", "in_general": "The crystal is relaxed with density functional theory in VASP, a plane-wave PAW code, using PBEsol, a GGA functional, with spin. DFT starts from a learned potential's guess (PET-MAD or PET-OMat) where that lies near the starting structure, and from the starting structure too where the guess goes far. A few collinear magnetic orders are tried wherever a moment survives, and the relaxation keeps the starting symmetry unless such an order lowers it. All this is at 0 K, for perfectly ordered crystals, without zero-point energy, spin–orbit coupling, a Hubbard U or long-range dispersion forces. VASP gives the energies, forces and stresses, and our own optimiser moves the atoms and the cell, with the stress corrected for the finite cutoff."}, "values": {"volume_Å3_per_atom": 10.69, "density_g_per_cm3": 6.52, "formation_energy_eV_per_atom": -0.624, "band_gap_eV": 0.13, "least_direct_gap_eV": 0.16, "magnetic_order": "none"}, "structure": {"cell": {"a": 4.406}, "sites": [["Fe", "4a", 0.1131, 0.1131, 0.1131], ["Si", "4a", 0.4089, 0.4089, 0.4089]], "relaxed_in": "PBEsol", "starting_structure": "a calculated one from the Materials Project", "before_relaxation": {"space_group": "P2_13", "cell": {"a": 4.402}, "sites": [["Fe", "4a", 0.1131, 0.1131, 0.1131], ["Si", "4a", 0.4087, 0.4087, 0.4087]]}}, "notes_on_the_results": {"notes": ["Relaxed FeSi: space group P2_13, 8 atoms in the primitive cell, 10.69 Å³ per atom, 6.52 g/cm³", "Neighbours: Fe has 7 Si (1 at 2.26, 3 at 2.29 and 3 at 2.47 Å) and 6 Fe at 2.70 Å. Si has 7 Fe (1 at 2.26, 3 at 2.29 and 3 at 2.47 Å). The shortest Si–Si distance is 2.73 Å.", "Formation energy: −0.624 eV per atom, from hcp Fe (space group P6_3/mmc, antiferromagnetic in PBEsol, unlike the real metal; PBEsol puts this form 36 meV per atom lower than bcc Fe) and Si (space group Fd-3m).", "Magnetism: no moments. No lower state came from starting with parallel or opposed spins.", "Band gap (PBEsol): 0.13 eV, indirect, from a point near k = (0.29, 0.1, 0.1) to a point near k = (0.34, 0, 0.2). At their nearest, the two edges' k-points lie 0.22 Å⁻¹ apart. The least direct gap is 0.16 eV, at a point near k = (0.38, 0.14, 0.05). Here k is in the reciprocal axes of the conventional cell."]}, "run_times": {"this_calculation": ["VASP, PBEsol single point, 10 runs (8 atoms): from 11 s (5×5×5 k-mesh, light settings) to 1.8 min (250 k-points, spin-polarised, light settings) on 16 vCPUs (AMD EPYC), summing to 5.0 min.", "VASP, PBEsol single point, 9 runs (16 atoms, spin-polarised, light settings): from 42 s (4×4×4 k-mesh) to 3.9 min (128 k-points) on 32 vCPUs, summing to 17 min.", "The learned potential PET-OMat, finite-difference Hessian to precondition DFT's relaxation, 3 runs (8 atoms): 8 to 9 s each on 4 vCPUs, summing to 26 s.", "VASP, PBEsol relaxation, 3 runs (8 atoms): from 37 s (108 k-points, 3 steps) to 4.6 min (250 k-points, spin-polarised, 7 steps) on 16 vCPUs (AMD EPYC), summing to 9.1 min.", "VASP, PBEsol single point with band energies (8 atoms, 250 k-points, bands at 152 k-points): 62 s on 16 vCPUs (AMD EPYC).", "Together these used 13 vCPU-hours."]}}